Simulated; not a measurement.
{"formula": "NaEu(C2O4)(SO3)·3H2O", "space_group": "P-1", "property": "orbital make-up of the electronic states", "method": {"name": "r²SCAN+rVV10, with Löwdin's projections of the states", "program": "our DFT code", "known_error": "In our tests on 61 crystals, our DFT code and VASP agreed within 0.05 eV on a centre and 1 point on a share nine times in ten, but another choice of orbitals often changes a share by 10 to 60% of itself, and typically moves a centre by 0.1 eV, or by 0.3 for an early metal's d and 0.7 for a metal's p."}, "notes": ["Our DFT code projects the states on free atoms' orbitals, made orthogonal by Löwdin's method, and our own script averages over energy, so counts and shares are approximate.", "A shell's centre is the mean energy of the middle 80% of its filled states, over all its element's atoms, and its marks are the means around their 10% and 90% points. Its count includes its share of the bonds, so a formally empty shell has one too.", "Energies are from the valence-band top, and states are counted down to −12 eV. A shell may have gaps between its marks, so its centre is a mean and needn't be a level. Weight in a distant band can pull a mark far out, and the centre too.", "The shares of the highest filled and the lowest empty state are means over any states that are degenerate with them. Those within 0.3 eV can differ, since a flatter band nearby can outweigh that state.", "The rest of the states lies in shells that aren't named, such as most elements' outer s, or in no orbital, as between the atoms. Most metals' empty p shells aren't projected on, so their neighbours' counts and shares take in part of that weight.", "The d shell of Eu is wide enough to take in part of the neighbours' states, so its weight in the filled states can be too high.", "These states are calculated without spin–orbit coupling, which would split Eu 4f.", "The remaining notes are on the crystal's structure and ground state.", "r²SCAN puts Eu's filled 4f levels too high, which narrows the gap of a compound of divalent Eu or closes it, and its volume can be 5% too small. It also binds trivalent Eu too weakly, by about 0.6 eV for each Eu atom beyond its usual error, in our test against measurement.", "Beside the open 4f shell of trivalent Ce, Eu or Yb, the gap in r²SCAN+rVV10 usually opens at the 4f levels, and was 4 to 8 times too narrow in our tests on five oxides.", "r²SCAN+rVV10 can choose the wrong magnetic order, or give one to a crystal that really has none."], "caution": "Some of these results are doubtful; see the notes after them.", "values": {"filled_shells": {"Eu 5d": {"electrons_per_atom": 1.1, "centre_eV": -4.41, "lower_mark_eV": -8.0, "upper_mark_eV": -1.3}, "Eu 4f": {"electrons_per_atom": 6.2, "centre_eV": -1.21, "lower_mark_eV": -1.9, "upper_mark_eV": -0.6}, "H 1s": {"electrons_per_atom": 0.4, "centre_eV": -7.33, "lower_mark_eV": -8.3, "upper_mark_eV": -4.2}, "C 2p": {"electrons_per_atom": 1.9, "centre_eV": -6.9, "lower_mark_eV": -11.2, "upper_mark_eV": -3.3}, "S 3p": {"electrons_per_atom": 2.1, "centre_eV": -5.01, "lower_mark_eV": -7.0, "upper_mark_eV": -0.2}, "O 2p": {"electrons_per_atom": 4.8, "centre_eV": -3.76, "lower_mark_eV": -7.6, "upper_mark_eV": -1.3}}, "shares_within_0.3_eV_of_the_valence_band_top_percent": {"O 2p": 54, "S 3p": 19, "Eu 4f": 8, "Eu 5d": 2, "H 1s": 1, "the rest": 15}, "shares_within_0.3_eV_of_the_conduction_band_bottom_percent": {"Eu 4f": 83, "O 2p": 12, "S 3p": 1, "Eu 5d": 1, "the rest": 3}, "shares_of_the_highest_filled_state_percent": {"O 2p": 52, "S 3p": 18, "Eu 4f": 13, "Eu 5d": 1, "H 1s": 1, "the rest": 14}, "shares_of_the_lowest_empty_state_percent": {"Eu 4f": 93, "O 2p": 5, "the rest": 1}, "other_spins_edge_below_the_valence_band_top_eV": 0.14, "other_spins_edge_above_the_conduction_band_bottom_eV": 3.27, "top_and_bottom_have_opposite_spins": false}, "structure": {"cell": {"a": 6.279, "b": 8.388, "c": 9.484, "alpha": 89.16, "beta": 72.04, "gamma": 69.47}, "sites": [["Na", "2i", 0.2387, 0.4653, 0.0651], ["Eu", "2i", 0.3748, 0.1283, 0.3378], ["H", "2i", 0.0425, 0.2078, 0.9594], ["H", "2i", 0.1152, 0.7162, 0.8754], ["H", "2i", 0.0734, 0.0287, 0.7517], ["H", "2i", 0.1568, 0.1806, 0.7154], ["H", "2i", 0.4254, 0.6925, 0.1959], ["H", "2i", 0.4946, 0.4926, 0.7515], ["C", "2i", 0.0047, 0.4702, 0.5766], ["C", "2i", 0.4709, 0.9197, 0.0232], ["S", "2i", 0.2617, 0.7678, 0.55], ["O", "2i", 0.0028, 0.6977, 0.9648], ["O", "2i", 0.0054, 0.8847, 0.6348], ["O", "2i", 0.11, 0.42, 0.3129], ["O", "2i", 0.1284, 0.3157, 0.577], ["O", "2i", 0.1712, 0.0848, 0.778], ["O", "2i", 0.3746, 0.7029, 0.6727], ["O", "2i", 0.3888, 0.8929, 0.4837], ["O", "2i", 0.4055, 0.9065, 0.1604], ["O", "2i", 0.4711, 0.5711, 0.1667], ["O", "2i", 0.4935, 0.8152, 0.9215]], "relaxed_in": "r²SCAN+rVV10", "starting_structure": "a measured one from the Crystallography Open Database"}, "ground_state": {"method": "r²SCAN+rVV10", "program": "our DFT code", "energy_above_hull_meV_per_atom": 64, "magnetic_order": "ferromagnetic", "kind_of_order_is_decided_in_this_method": false}, "notes_on_the_results": {"notes": ["What a shell has below the lowest energy that is counted, as in the 2s bands of N, O and F, is left out, so its count can be short. That limit may run through a band here, so the marks and centres of C 2p may depend on it.", "The remaining notes are on the crystal's structure and ground state.", "Its Eu has a moment of about 6 μB, which marks it as trivalent, or nearly so. The real trivalent ion has no moment in its ground state, since its orbital moment, which is left out here, cancels its spin. r²SCAN+rVV10 also puts its one empty majority-spin 4f level at or just above the Fermi level, which closes any real gap or makes it far too narrow.", "The magnetic order is undecided, since the lowest states are too close to rank with confidence."]}, "run_times": {"this_property": ["Our DFT code, r²SCAN+rVV10 single point with density of states (42 atoms, 96 k-points, 490-point k-mesh for the density of states, spin-polarised): 11 min on 16 vCPUs (AMD EPYC)."]}}